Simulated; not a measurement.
{"formula": "Na2LiAlF6", "space_group": "P2_1/c", "property": "electronic permittivity and Born charges", "method": {"name": "HSE06 perturbation theory, with the ions held, on the structure from r²SCAN", "program": "dft", "known_error": "In our tests of HSE06 on 19 crystals without moments, the electronic permittivity was typically 2% from the measured one, and at worst 35% too low."}, "notes": ["The indices and the reflectance, at normal incidence, hold well below the gap and above the vibrations, and the polarisability is by Clausius and Mossotti's relation. A single permittivity is a mean over directions, and the single index and the reflectance follow from the mean electronic permittivity. The principal indices are listed lowest first, and the birefringence is their spread.", "Tensors have x along a and y in the plane of a and b, and a Born tensor is that of the atom at its site's listed position, with a row for each direction of the field. An element's sites are numbered in the structure's order.", "The structure's stability wasn't tested in HSE06.", "The remaining notes are on the crystal's structure and ground state.", "The gap of a halide in r²SCAN is typically 25 to 35% too narrow, by our tests."], "caution": "The crystal's structure or ground state is in some doubt; see the notes after the results.", "values": {"electronic_permittivity": 1.87, "refractive_index": 1.37, "principal_refractive_indices": [1.368, 1.368, 1.369], "birefringence": 0.001, "reflectance_below_the_gap": 0.024, "electronic_polarisability_Å3_per_formula_unit": 5.57, "electronic_permittivity_tensor": [[1.87, 0, 0], [0, 1.87, 0], [0, 0, 1.87]], "born_charges_e": [{"site": "Na", "mean": 1.08, "tensor": [[1.08, 0.01, 0.01], [0.01, 1.08, 0.01], [0, 0.01, 1.08]]}, {"site": "Li", "mean": 1.11, "tensor": [[1.1, 0.02, -0.03], [-0.02, 1.11, 0.01], [0.02, 0.01, 1.11]]}, {"site": "Al", "mean": 2.74, "tensor": [[2.74, 0.01, 0.03], [-0.01, 2.74, -0.01], [0, -0.01, 2.74]]}, {"site": "F1", "mean": -1.0, "tensor": [[-1.12, 0.2, -0.03], [0.2, -1.02, 0.03], [-0.03, 0.03, -0.87]]}, {"site": "F2", "mean": -1.0, "tensor": [[-1.0, -0.2, -0.05], [-0.2, -1.13, -0.05], [-0.05, -0.05, -0.87]]}, {"site": "F3", "mean": -1.0, "tensor": [[-0.88, 0, 0.07], [0.01, -0.85, 0.02], [0.07, 0.02, -1.27]]}]}, "structure": {"cell": {"a": 5.222, "b": 5.338, "c": 9.063, "beta": 125.05}, "sites": [["Na", "4e", 0.239, 0.0468, 0.7497], ["Li", "2a", 0, 0, 0], ["Al", "2d", 0.5, 0, 0.5], ["F", "4e", 0.1816, 0.1935, 0.4605], ["F", "4e", 0.2674, 0.7225, 0.457], ["F", "4e", 0.3432, 0.0217, 0.2636]], "relaxed_in": "r²SCAN", "starting_structure": "a measured one from the Crystallography Open Database"}, "ground_state": {"method": "r²SCAN", "program": "dft", "energy_above_hull_meV_per_atom": 0, "magnetic_order": "none"}, "notes_on_the_results": {"notes": ["The remaining notes are on the crystal's structure and ground state.", "Learned potentials relaxed some other structures of this formula and put them higher, and DFT didn't calculate them, so one may still be lower."]}, "run_times": {"this_property": ["HSE06 single point (20 atoms, 12 k-points): 9 s on 16 vCPUs (AMD EPYC).", "HSE06 DFPT permittivity and Born charges with their ground state (20 atoms, 12 k-points, further k-points of its own for the field's response): 34 s on 16 vCPUs (AMD EPYC).", "Together these used 11 vCPU-minutes."]}}